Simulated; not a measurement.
{"formula": "Zr3Al4C6", "space_group": "R-3m", "property": "phonon spectrum", "method": {"name": "harmonic phonons by finite displacements in r²SCAN", "program": "The DFT code for the forces and phonopy 4.13 for the interpolation, with our own scripts for the force constants and sums", "known_error": "In our tests on crystals that r²SCAN makes metals without moments, the entropy at 298 K was typically 2% from the measured one and at worst 13% too low (13 crystals), the highest optical frequency at Γ, without any longitudinal shift, typically 4% and at worst 14% (14), and the zone's boundary wasn't tested."}, "notes": ["The force constants are from frozen waves at 8 distinct wavevectors, on a superlattice that is at least 13 Å across.", "The electrons are smeared by 0.15 eV, which weakens any anomaly that comes from the Fermi surface.", "The sums over the modes are given whether or not the crystal survives to each temperature, and leave out anharmonicity, thermal expansion and the electrons' part.", "The k-points can move a metal's low modes far: in our tests a denser mesh raised one by half in one metal, and made a large imaginary one real in another.", "An instability that the Fermi surface causes between the calculated wavevectors could be missed, as could a weak one to a uniform strain.", "The Debye temperature is that of a Debye spectrum with the same mean frequency, and can lie far from the usual one, which rests on the sound waves.", "The dispersion's lines are in the reciprocal axes of the conventional cell, and run from Γ up to the wave that doubles the primitive cell. A point with * is interpolated, which is least sure for the lowest branches, and can make a real mode imaginary.", "Wavevectors q are in the reciprocal axes of the conventional cell.", "The remaining notes are on the crystal's structure and ground state.", "A measured crystal that otherwise matches it is reported with a distortion to a lower symmetry, which the calculated one lacks."], "structure": {"cell": {"a": 3.34, "c": 49.188}, "sites": [["Zr", "3a", 0, 0, 0], ["Zr", "6c", 0, 0, 0.3885], ["Al", "6c", 0, 0, 0.148], ["Al", "6c", 0, 0, 0.2314], ["C", "6c", 0, 0, 0.0837], ["C", "6c", 0, 0, 0.192], ["C", "6c", 0, 0, 0.3055]], "relaxed_in": "r²SCAN", "starting_structure": "a measured one from the Crystallography Open Database"}, "values": {"has_imaginary_modes": false, "highest_frequency_cm-1": 812, "optical_frequencies_at_gamma_cm-1": [101, 101, 107, 107, 157, 157, 177, 179, 208, 208, 225, 225, 277, 277, 291, 336, 377, 408, 420, 420, 460, 460, 498, 518, 518, 525, 525, 537, 603, 654, 717, 717, 725, 731, 731, 812], "frequencies_at_zone_boundary_cm-1": {"q = (0, 0, 3/2)": [45, 45, 68, 68, 80, 107, 126, 126, 153, 153, 210, 210, 224, 224, 232, 273, 277, 277, 343, 372, 409, 420, 420, 460, 460, 484, 518, 518, 525, 525, 547, 599, 654, 716, 716, 726, 731, 731, 812], "q = (1/2, 0, 1/2)": [164, 164, 173, 182, 187, 203, 207, 240, 248, 256, 272, 275, 288, 300, 338, 355, 363, 375, 389, 440, 458, 488, 494, 498, 507, 521, 522, 525, 558, 564, 603, 644, 665, 705, 730, 732, 741, 775, 777], "q = (0, 1/2, 1)": [165, 165, 171, 180, 187, 203, 208, 240, 247, 261, 272, 275, 289, 296, 340, 353, 363, 376, 386, 440, 464, 486, 489, 494, 513, 519, 522, 525, 558, 564, 603, 646, 664, 705, 730, 732, 741, 775, 777]}, "dispersion_cm-1": {"(ζ, 0, 0)": {"ζ = 0": [0, 0, 0, 101, 101, 107, 107, 157, 157, 177, 179, 208, 208, 225, 225, 277, 277, 291, 336, 377, 408, 420, 420, 460, 460, 498, 518, 518, 525, 525, 537, 603, 654, 717, 717, 725, 731, 731, 812], "ζ = 3/4": [130, 131, 140, 158, 167, 177, 178, 197, 208, 224, 243, 261, 262, 272, 287, 316, 328, 336, 377, 380, 425, 430, 458, 477, 486, 509, 522, 534, 568, 579, 587, 620, 631, 686, 730, 736, 769, 772, 810], "ζ = 3/2": [165, 165, 171, 180, 187, 203, 208, 240, 247, 261, 272, 275, 289, 296, 340, 353, 363, 376, 386, 440, 464, 486, 489, 494, 513, 519, 522, 525, 558, 564, 603, 646, 664, 705, 730, 732, 741, 775, 777]}, "(ζ, ζ, 0)": {"ζ = 0": [0, 0, 0, 101, 101, 107, 107, 157, 157, 177, 179, 208, 208, 225, 225, 277, 277, 291, 336, 377, 408, 420, 420, 460, 460, 498, 518, 518, 525, 525, 537, 603, 654, 717, 717, 725, 731, 731, 812], "ζ = 1/3*": [175, 176, 203, 216, 216, 225, 232, 261, 263, 274, 274, 296, 322, 339, 339, 359, 365, 366, 449, 481, 483, 509, 509, 517, 517, 524, 546, 546, 572, 572, 617, 637, 637, 695, 695, 750, 750, 772, 787], "ζ = 1/2": [165, 165, 171, 180, 187, 203, 208, 240, 247, 261, 272, 275, 289, 296, 340, 353, 363, 376, 386, 440, 464, 486, 489, 494, 513, 519, 522, 525, 558, 564, 603, 646, 664, 705, 730, 732, 741, 775, 777]}, "(0, 0, ζ)": {"ζ = 0": [0, 0, 0, 101, 101, 107, 107, 157, 157, 177, 179, 208, 208, 225, 225, 277, 277, 291, 336, 377, 408, 420, 420, 460, 460, 498, 518, 518, 525, 525, 537, 603, 654, 717, 717, 725, 731, 731, 812], "ζ = 3/4*": [27, 27, 46, 84, 84, 120, 120, 138, 156, 156, 209, 209, 213, 225, 225, 277, 277, 283, 340, 375, 409, 420, 420, 460, 460, 491, 518, 518, 525, 525, 542, 601, 654, 716, 716, 726, 731, 731, 812], "ζ = 3/2": [45, 45, 68, 68, 80, 107, 126, 126, 153, 153, 210, 210, 224, 224, 232, 273, 277, 277, 343, 372, 409, 420, 420, 460, 460, 484, 518, 518, 525, 525, 547, 599, 654, 716, 716, 726, 731, 731, 812]}}, "density_of_states": {"bin_width_cm-1": 50, "percent_of_modes": [0, 1, 3, 11, 11, 10, 7, 6, 3, 9, 11, 5, 6, 3, 6, 6, 1]}, "mean_frequency_cm-1": 425, "mean_frequency_by_element_cm-1": {"Zr": 208, "Al": 363, "C": 575}, "debye_temperature_of_the_mean_frequency_K": 815, "widest_gap_cm-1": 15, "branch_groups": [{"branches": 33, "range_cm-1": [0, 665], "kinetic_energy_percent": {"C": 39, "Al": 33, "Zr": 27}}, {"branches": 6, "range_cm-1": [680, 812], "kinetic_energy_percent": {"C": 83, "Al": 17}}], "zero_point_energy_meV_per_atom": 79.0, "vibrational_free_energy_meV_per_atom": {"50 K": 79, "100 K": 78, "200 K": 73, "298 K": 61, "600 K": -9, "1000 K": -155}, "vibrational_entropy_J_per_K_mol_atoms": {"50 K": 0.3, "100 K": 2.4, "200 K": 8.5, "298 K": 14.6, "600 K": 28.9, "1000 K": 40.9}, "isochoric_heat_capacity_J_per_K_mol_atoms": {"50 K": 1.1, "100 K": 5.3, "200 K": 12.9, "298 K": 17.5, "600 K": 22.6, "1000 K": 24.0}, "isochoric_specific_heat_at_298_K_J_per_g_K": 0.502, "mean_on_site_force_constant_N_per_m": {"Zr": 256, "Al": 247, "C": 247}, "rms_displacement_along_one_axis_at_298_K_Å": {"Zr": 0.051, "Al": 0.062, "C": 0.061}, "rms_displacement_along_one_axis_at_0_K_Å": {"Zr": 0.031, "Al": 0.045, "C": 0.052}, "rms_displacement_by_axis_at_298_K_Å": {"Zr": {"c": 0.052, "perpendicular to c": 0.051}, "Al": {"c": 0.061, "perpendicular to c": 0.062}, "C": {"c": 0.061, "perpendicular to c": 0.061}}}, "ground_state": {"method": "r²SCAN", "program": "dft", "energy_above_hull_meV_per_atom": 33, "magnetic_order": "none"}, "notes_on_the_results": {"notes": ["The zone's boundary is listed only where a wave doubles the cell. The softest mode there has 81% of its kinetic energy on Zr and 11% on C, and moves the atoms mostly perpendicular to c.", "The remaining notes are on the crystal's structure and ground state.", "The crystal's relaxation began in space group R3m with 13 atoms in the primitive cell, and ended within 0.03 Å of the higher symmetry of space group R-3m."]}, "run_times": {"this_property": ["r²SCAN single point, 97 runs: from 10 s (13 atoms, 800 k-points) to 5.0 min (52 atoms, 200 k-points) on 16 vCPUs, summing to 2.4 h.", "phonopy, phonon spectrum and thermal properties from given force constants (13 atoms): 3 s on 4 vCPUs (AMD EPYC).", "phonopy, phonon density of states from given force constants (13 atoms): 2 s on 4 vCPUs (AMD EPYC).", "phonopy, phonon dispersion from given force constants (13 atoms): 1 s on 4 vCPUs (AMD EPYC).", "Together these used 38 vCPU-hours."]}}